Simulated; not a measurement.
{"material": "amorphous LaTaO₄ on GaSb", "family": "amorphous insulators on silicon, germanium and other cubic channels", "design": {"channel": "GaSb", "host": "La", "guest": "Ta", "share": 0.5, "nitrogen": 0}, "what": "one periodic stack of amorphous LaTaO₄ and GaSb(001), with two interfaces", "formula": "Ga48La24Ta24O108Sb40", "method": "A stack is periodic, with two abrupt interfaces on GaSb(001), and has no native oxide, interlayer, hydrogen or fixed charge. Both of the channel's faces end in Ga. The insulator has just enough extra anions to take the electrons of the faces' cut bonds. The insulator was melted and quenched between the faces by the learned potential PET-MAD, with every mass set to 25 u, under restraints that keep the channel whole, its back bonds free of anions, the anions apart and the film unpolarised. Then r²SCAN relaxed it for up to about eight steps at one k-point, with the channel's inner planes held, and lined up the two sides by the potentials at their atoms. The insulator's edges are medians over 6 cells of the glass alone, which PET-MAD quenched and r²SCAN relaxed. They are from PBE0 with 1/ε∞ of exact exchange, in one snapshot of PET-MAD's zero-point and 300 K vibrations. The channel's edges are HSE06's at r²SCAN's lattice, with the valence edge raised as spin–orbit coupling raises r²SCAN's. The code is our DFT code, but for the channel's lattice and spin–orbit shift and the glass's ε∞, which are VASP's.", "check_against_measurements": {"summary": "This method failed its check, against internal photoemission from one group on 12 channels and photoemission from seven groups on silicon. Between channels, a change in the insulator's conduction edge over the channel's valence edge was 0.68 eV off (root mean square), where 0.5 was allowed and predicting no change gives 0.70. A change of insulator was 0.69 eV off for electrons, against 0.64, and 0.87 for holes, against 0.92. Without silica, both were about twice as far off as predicting no change. Against internal photoemission, the conduction edges of insulators other than silica lay 0.5 eV too low on silicon, on average, and 0.5 eV too high on germanium. Barriers for holes were 0.7 eV too high on average, and Al₂O₃'s and HfO₂'s on silicon 0.9 to 2.3 eV too high. Nine of the alloy channels weren't compared, SiGe among them. The channel's gap, which the barrier for electrons subtracts, is unchecked, as are the density, the permittivity and the bonds.", "properties": {}}, "caveats": ["The potential feels no long-range field, and it sets where the ions near the interface end up, and so the interface's dipole. Melting eight pairs again in r²SCAN moved their mean barriers by up to 0.7 eV, and the standard errors leave that out.", "A stack has a gap if r²SCAN gives it over 0.3 eV at its one k-point. The others are averaged in, and the mean is unsound if they are the majority.", "By our own rule, a cell is partly crystallised if its cations' strongest Bragg peak is over half a perfect crystal's. Glassy ones have 0.15 to 0.4 of it, and some lie between.", "The hybrid's gaps of these glasses can miss those of real films by about 2 eV either way. Silica's is 9.9 eV against a measured 8.9 (Afanas'ev and Stesmans, 2000)."], "this_stack": {"electron_barrier_ev": 1.777, "hole_barrier_ev": 3.505, "r2scan_gap_at_one_k_point_ev": 1.146}, "mean_of_all_stacks": {"electron_barrier_ev": 2.009, "hole_barrier_ev": 3.271, "percent_with_a_gap": 100.0}, "partly_crystallised": false, "strongest_bragg_peak_of_the_cations": 0.192, "mean_atom_of_the_channel_faces": {"bonds_to_insulator_anions": 2.062, "bonds_to_insulator_cations": 0.0, "bonds_along_the_face": 0.0, "share_with_under_four_bonds": 0.0}, "largest_force_left_ev_angstrom": 0.394, "quench_ps": 13.8, "structure_from_learned_potential": {"lattice_angstrom": [[12.272, 0.0, 0.0], [0.0, 12.272, 0.0], [0.0, 0.0, 33.43]], "sites_fractional": [["Ga", 0.02, 0.0131, 0.4543], ["Ga", 0.2319, 0.201, 0.4576], ["Ga", 0.0239, 0.5267, 0.4611], ["Ga", 0.2166, 0.7138, 0.4684], ["Ga", 0.5377, 0.0316, 0.4557], ["Ga", 0.7225, 0.2361, 0.4612], ["Ga", 0.5266, 0.5333, 0.4599], ["Ga", 0.7415, 0.725, 0.4609], ["Sb", 0.1336, 0.3733, 0.4188], ["Sb", 0.3798, 0.1166, 0.4097], ["Sb", 0.133, 0.8663, 0.4149], ["Sb", 0.3692, 0.6279, 0.4171], ["Sb", 0.6202, 0.3773, 0.4144], ["Sb", 0.8721, 0.1297, 0.4155], ["Sb", 0.6306, 0.8698, 0.4154], ["Sb", 0.8771, 0.6196, 0.413], ["Ga", 0.0011, 0.2538, 0.3699], ["Ga", 0.2488, 0.9938, 0.3665], ["Ga", 0.0004, 0.7505, 0.3681], ["Ga", 0.2526, 0.4972, 0.3691], ["Ga", 0.4991, 0.253, 0.367], ["Ga", 0.7525, 0.9999, 0.3686], ["Ga", 0.4971, 0.7513, 0.369], ["Ga", 0.7483, 0.4972, 0.3676], ["Sb", 0.125, 0.125, 0.3212], ["Sb", 0.375, 0.375, 0.3212], ["Sb", 0.125, 0.625, 0.3212], ["Sb", 0.375, 0.875, 0.3212], ["Sb", 0.625, 0.125, 0.3212], ["Sb", 0.875, 0.375, 0.3212], ["Sb", 0.625, 0.625, 0.3212], ["Sb", 0.875, 0.875, 0.3212], ["Ga", 0.0, 0.0, 0.2753], ["Ga", 0.25, 0.25, 0.2753], ["Ga", 0.0, 0.5, 0.2753], ["Ga", 0.25, 0.75, 0.2753], ["Ga", 0.5, 0.0, 0.2753], ["Ga", 0.75, 0.25, 0.2753], ["Ga", 0.5, 0.5, 0.2753], ["Ga", 0.75, 0.75, 0.2753], ["Sb", 0.125, 0.375, 0.2294], ["Sb", 0.375, 0.125, 0.2294], ["Sb", 0.125, 0.875, 0.2294], ["Sb", 0.375, 0.625, 0.2294], ["Sb", 0.625, 0.375, 0.2294], ["Sb", 0.875, 0.125, 0.2294], ["Sb", 0.625, 0.875, 0.2294], ["Sb", 0.875, 0.625, 0.2294], ["Ga", 0.0, 0.25, 0.1835], ["Ga", 0.25, 0.0, 0.1835], ["Ga", 0.0, 0.75, 0.1835], ["Ga", 0.25, 0.5, 0.1835], ["Ga", 0.5, 0.25, 0.1835], ["Ga", 0.75, 0.0, 0.1835], ["Ga", 0.5, 0.75, 0.1835], ["Ga", 0.75, 0.5, 0.1835], ["Sb", 0.125, 0.125, 0.1377], ["Sb", 0.375, 0.375, 0.1377], ["Sb", 0.125, 0.625, 0.1377], ["Sb", 0.375, 0.875, 0.1377], ["Sb", 0.625, 0.125, 0.1377], ["Sb", 0.875, 0.375, 0.1377], ["Sb", 0.625, 0.625, 0.1377], ["Sb", 0.875, 0.875, 0.1377], ["Ga", 0.0015, 0.9961, 0.0913], ["Ga", 0.2528, 0.2508, 0.092], ["Ga", 0.0041, 0.496, 0.093], ["Ga", 0.256, 0.7489, 0.0883], ["Ga", 0.4949, 0.0052, 0.091], ["Ga", 0.7535, 0.2461, 0.0916], ["Ga", 0.5022, 0.5021, 0.0886], ["Ga", 0.746, 0.7537, 0.0912], ["Sb", 0.1186, 0.3638, 0.0485], ["Sb", 0.3798, 0.1379, 0.042], ["Sb", 0.1305, 0.8821, 0.0417], ["Sb", 0.3842, 0.6283, 0.038], ["Sb", 0.6415, 0.378, 0.0431], ["Sb", 0.8736, 0.1167, 0.0461], ["Sb", 0.6198, 0.8825, 0.0453], ["Sb", 0.8795, 0.6254, 0.0483], ["Ga", 0.9907, 0.2369, 0.9962], ["Ga", 0.2098, 0.0525, 0.9986], ["Ga", 0.034, 0.7163, 0.0045], ["Ga", 0.232, 0.5, 0.0044], ["Ga", 0.5416, 0.2412, 0.9935], ["Ga", 0.7218, 0.0242, 0.9977], ["Ga", 0.5055, 0.7767, 0.9914], ["Ga", 0.809, 0.4687, 0.9998], ["Ta", 0.2859, 0.6613, 0.6691], ["O", 0.9094, 0.1644, 0.9541], ["O", 0.1407, 0.6667, 0.9019], ["O", 0.6635, 0.1297, 0.8906], ["O", 0.9643, 0.4565, 0.6709], ["O", 0.1232, 0.1672, 0.9767], ["Ta", 0.049, 0.7917, 0.9057], ["O", 0.7331, 0.9352, 0.9496], ["O", 0.7309, 0.5536, 0.7224], ["La", 0.4157, 0.9376, 0.7545], ["O", 0.275, 0.0153, 0.5603], ["O", 0.1217, 0.5994, 0.9917], ["O", 0.7656, 0.9971, 0.7846], ["O", 0.8923, 0.238, 0.8773], ["O", 0.3571, 0.2586, 0.6452], ["O", 0.4949, 0.5154, 0.5155], ["La", 0.5379, 0.754, 0.8506], ["Ta", 0.956, 0.3631, 0.7171], ["O", 0.2964, 0.8898, 0.8865], ["O", 0.6436, 0.2463, 0.735], ["Ta", 0.2835, 0.382, 0.6247], ["Ta", 0.3933, 0.9676, 0.9186], ["O", 0.7455, 0.5729, 0.8059], ["O", 0.1312, 0.4481, 0.8701], ["O", 0.9715, 0.7109, 0.9528], ["O", 0.85, 0.0056, 0.8824], ["O", 0.0463, 0.3095, 0.8179], ["O", 0.7449, 0.7656, 0.7541], ["O", 0.9376, 0.4474, 0.5915], ["Ta", 0.7018, 0.2094, 0.6814], ["Ta", 0.1952, 0.3117, 0.846], ["O", 0.9684, 0.4501, 0.5047], ["O", 0.7444, 0.8422, 0.6687], ["La", 0.0823, 0.0641, 0.5457], ["Ta", 0.8993, 0.2383, 0.8213], ["O", 0.7714, 0.3221, 0.5033], ["La", 0.6109, 0.7202, 0.6938], ["La", 0.8938, 0.8945, 0.8259], ["O", 0.4841, 0.3156, 0.8014], ["O", 0.8244, 0.8178, 0.587], ["O", 0.4741, 0.1468, 0.5716], ["O", 0.816, 0.3194, 0.6914], ["O", 0.9548, 0.6815, 0.7869], ["O", 0.9317, 0.0524, 0.5912], ["O", 0.0632, 0.9136, 0.9376], ["O", 0.319, 0.7172, 0.6184], ["La", 0.0533, 0.5085, 0.9346], ["O", 0.2876, 0.0475, 0.9513], ["O", 0.537, 0.9307, 0.8959], ["O", 0.3196, 0.1926, 0.5046], ["Ta", 0.2387, 0.854, 0.8311], ["O", 0.5491, 0.9152, 0.6056], ["O", 0.6273, 0.3293, 0.6582], ["O", 0.1339, 0.3754, 0.6283], ["O", 0.6025, 0.6967, 0.9617], ["Ta", 0.8189, 0.1661, 0.5841], ["O", 0.7758, 0.5214, 0.5461], ["O", 0.8416, 0.3995, 0.8245], ["O", 0.335, 0.2755, 0.726], ["O", 0.2515, 0.063, 0.7178], ["O", 0.966, 0.079, 0.7023], ["Ta", 0.4, 0.6295, 0.7581], ["O", 0.9643, 0.6577, 0.6214], ["O", 0.4502, 0.628, 0.8954], ["O", 0.09, 0.882, 0.857], ["O", 0.986, 0.9503, 0.5036], ["Ta", 0.837, 0.6465, 0.7495], ["La", 0.2982, 0.2507, 0.9384], ["O", 0.5922, 0.7088, 0.5579], ["O", 0.4268, 0.6502, 0.6951], ["La", 0.011, 0.5102, 0.8181], ["O", 0.4779, 0.9839, 0.5061], ["Ta", 0.6731, 0.112, 0.7713], ["Ta", 0.5196, 0.9967, 0.6493], ["O", 0.9167, 0.3753, 0.9762], ["O", 0.1576, 0.558, 0.5845], ["O", 0.7509, 0.518, 0.9519], ["Ta", 0.0546, 0.524, 0.6225], ["Ta", 0.3574, 0.3499, 0.7752], ["La", 0.8339, 0.9247, 0.7218], ["O", 0.2131, 0.9243, 0.7821], ["O", 0.4987, 0.7506, 0.7568], ["O", 0.423, 0.4771, 0.7491], ["O", 0.0817, 0.6527, 0.4839], ["O", 0.2621, 0.232, 0.8023], ["La", 0.9733, 0.7821, 0.534], ["La", 0.2283, 0.8958, 0.6166], ["Ta", 0.7611, 0.5135, 0.8583], ["La", 0.7197, 0.398, 0.7659], ["O", 0.6277, 0.1323, 0.4774], ["O", 0.4737, 0.099, 0.7089], ["La", 0.7807, 0.7165, 0.9356], ["Ta", 0.3464, 0.1522, 0.6905], ["O", 0.393, 0.8595, 0.8186], ["Ta", 0.9746, 0.0411, 0.6478], ["La", 0.0181, 0.0854, 0.9083], ["O", 0.8842, 0.2742, 0.7613], ["La", 0.773, 0.2669, 0.9309], ["O", 0.4144, 0.1162, 0.8978], ["O", 0.9272, 0.2373, 0.5515], ["O", 0.2322, 0.4351, 0.9533], ["O", 0.899, 0.5407, 0.8803], ["O", 0.9132, 0.7112, 0.7066], ["Ta", 0.6265, 0.5718, 0.5416], ["O", 0.8284, 0.1476, 0.6443], ["La", 0.2954, 0.5668, 0.8655], ["O", 0.3319, 0.3442, 0.8742], ["Ta", 0.7003, 0.9799, 0.8962], ["O", 0.7431, 0.6471, 0.6419], ["Ta", 0.3884, 0.0842, 0.534], ["O", 0.7897, 0.7927, 0.5064], ["O", 0.9117, 0.7749, 0.8827], ["O", 0.4256, 0.8763, 0.9629], ["O", 0.3348, 0.5074, 0.6472], ["O", 0.1603, 0.2121, 0.8865], ["La", 0.0884, 0.0999, 0.7569], ["O", 0.1447, 0.5932, 0.6672], ["O", 0.3501, 0.3917, 0.5759], ["O", 0.6104, 0.1234, 0.6434], ["O", 0.5226, 0.8953, 0.6914], ["O", 0.6783, 0.6279, 0.8834], ["O", 0.0806, 0.2859, 0.7223], ["O", 0.2245, 0.8013, 0.6825], ["O", 0.4194, 0.6196, 0.8138], ["O", 0.7314, 0.2109, 0.8105], ["Ta", 0.8482, 0.7596, 0.6368], ["La", 0.3398, 0.5996, 0.5599], ["Ta", 0.8682, 0.3916, 0.5387], ["O", 0.9538, 0.892, 0.6566], ["O", 0.7111, 0.0723, 0.7144], ["O", 0.121, 0.113, 0.477], ["O", 0.5005, 0.3123, 0.9457], ["O", 0.6567, 0.1502, 0.9774], ["La", 0.5209, 0.2395, 0.8658], ["O", 0.5413, 0.0612, 0.7887], ["O", 0.5913, 0.4904, 0.5882], ["O", 0.2551, 0.4395, 0.8046], ["La", 0.6659, 0.8895, 0.5478], ["O", 0.2867, 0.7161, 0.516], ["O", 0.7228, 0.0781, 0.5597], ["La", 0.5604, 0.5248, 0.9346], ["O", 0.3702, 0.0345, 0.6449], ["O", 0.2077, 0.7109, 0.823], ["La", 0.7794, 0.4619, 0.637], ["O", 0.6481, 0.6145, 0.4805], ["O", 0.9949, 0.9126, 0.7604], ["O", 0.7501, 0.3082, 0.5882], ["O", 0.7075, 0.8601, 0.8597], ["La", 0.5428, 0.3064, 0.5954], ["O", 0.0894, 0.8819, 0.573], ["O", 0.6657, 0.4027, 0.8791], ["O", 0.1181, 0.0589, 0.6358], ["O", 0.258, 0.6597, 0.7426], ["O", 0.9294, 0.4853, 0.7524], ["La", 0.0936, 0.7677, 0.7371], ["O", 0.9661, 0.1005, 0.8153]]}, "structure_after_r2scan": {"lattice_angstrom": [[12.272, 0.0, 0.0], [0.0, 12.272, 0.0], [0.0, 0.0, 33.43]], "sites_fractional": [["Ga", 0.0192, 0.0116, 0.4532], ["Ga", 0.2322, 0.1989, 0.4571], ["Ga", 0.0233, 0.5254, 0.4601], ["Ga", 0.2165, 0.7108, 0.4678], ["Ga", 0.5391, 0.0296, 0.4549], ["Ga", 0.7218, 0.2373, 0.4592], ["Ga", 0.5269, 0.5303, 0.4588], ["Ga", 0.7406, 0.7238, 0.4601], ["Sb", 0.1352, 0.373, 0.4192], ["Sb", 0.38, 0.1151, 0.4095], ["Sb", 0.1332, 0.8656, 0.4147], ["Sb", 0.3691, 0.6267, 0.4171], ["Sb", 0.6202, 0.3783, 0.413], ["Sb", 0.8718, 0.1288, 0.4154], ["Sb", 0.6312, 0.869, 0.4147], ["Sb", 0.8772, 0.6192, 0.4126], ["Ga", 0.0014, 0.2538, 0.37], ["Ga", 0.2486, 0.9932, 0.3663], ["Ga", 0.0004, 0.7502, 0.3679], ["Ga", 0.2526, 0.4964, 0.3688], ["Ga", 0.4984, 0.2525, 0.3666], ["Ga", 0.7529, 0.9999, 0.3682], ["Ga", 0.4966, 0.7513, 0.3689], ["Ga", 0.7487, 0.4979, 0.3669], ["Sb", 0.125, 0.125, 0.3212], ["Sb", 0.375, 0.375, 0.3212], ["Sb", 0.125, 0.625, 0.3212], ["Sb", 0.375, 0.875, 0.3212], ["Sb", 0.625, 0.125, 0.3212], ["Sb", 0.875, 0.375, 0.3212], ["Sb", 0.625, 0.625, 0.3212], ["Sb", 0.875, 0.875, 0.3212], ["Ga", 0.0, 0.0, 0.2753], ["Ga", 0.25, 0.25, 0.2753], ["Ga", 0.0, 0.5, 0.2753], ["Ga", 0.25, 0.75, 0.2753], ["Ga", 0.5, 0.0, 0.2753], ["Ga", 0.75, 0.25, 0.2753], ["Ga", 0.5, 0.5, 0.2753], ["Ga", 0.75, 0.75, 0.2753], ["Sb", 0.125, 0.375, 0.2294], ["Sb", 0.375, 0.125, 0.2294], ["Sb", 0.125, 0.875, 0.2294], ["Sb", 0.375, 0.625, 0.2294], ["Sb", 0.625, 0.375, 0.2294], ["Sb", 0.875, 0.125, 0.2294], ["Sb", 0.625, 0.875, 0.2294], ["Sb", 0.875, 0.625, 0.2294], ["Ga", 0.0, 0.25, 0.1835], ["Ga", 0.25, 0.0, 0.1835], ["Ga", 0.0, 0.75, 0.1835], ["Ga", 0.25, 0.5, 0.1835], ["Ga", 0.5, 0.25, 0.1835], ["Ga", 0.75, 0.0, 0.1835], ["Ga", 0.5, 0.75, 0.1835], ["Ga", 0.75, 0.5, 0.1835], ["Sb", 0.125, 0.125, 0.1377], ["Sb", 0.375, 0.375, 0.1377], ["Sb", 0.125, 0.625, 0.1377], ["Sb", 0.375, 0.875, 0.1377], ["Sb", 0.625, 0.125, 0.1377], ["Sb", 0.875, 0.375, 0.1377], ["Sb", 0.625, 0.625, 0.1377], ["Sb", 0.875, 0.875, 0.1377], ["Ga", 0.9992, 0.997, 0.0912], ["Ga", 0.2517, 0.2523, 0.0918], ["Ga", 0.002, 0.498, 0.0935], ["Ga", 0.2531, 0.7512, 0.0887], ["Ga", 0.4925, 0.0077, 0.0912], ["Ga", 0.7517, 0.2466, 0.0915], ["Ga", 0.5008, 0.5035, 0.0888], ["Ga", 0.7438, 0.7556, 0.0913], ["Sb", 0.114, 0.3641, 0.0484], ["Sb", 0.3755, 0.1372, 0.0412], ["Sb", 0.1269, 0.8832, 0.0413], ["Sb", 0.3785, 0.6276, 0.0388], ["Sb", 0.6383, 0.3777, 0.0432], ["Sb", 0.8703, 0.1171, 0.0453], ["Sb", 0.6172, 0.8852, 0.0454], ["Sb", 0.8767, 0.6262, 0.0482], ["Ga", 0.9863, 0.2397, 0.9957], ["Ga", 0.2029, 0.0532, 0.9985], ["Ga", 0.0305, 0.7178, 0.0046], ["Ga", 0.2256, 0.5011, 0.0042], ["Ga", 0.5335, 0.2415, 0.9936], ["Ga", 0.7171, 0.0263, 0.9967], ["Ga", 0.4958, 0.7782, 0.9942], ["Ga", 0.8046, 0.4703, 0.0002], ["Ta", 0.2829, 0.6627, 0.6729], ["O", 0.9047, 0.1697, 0.9527], ["O", 0.1302, 0.6725, 0.8974], ["O", 0.6571, 0.1328, 0.8906], ["O", 0.9478, 0.4808, 0.6711], ["O", 0.1173, 0.1681, 0.9759], ["Ta", 0.0388, 0.7978, 0.9047], ["O", 0.7292, 0.9379, 0.948], ["O", 0.7375, 0.5497, 0.7261], ["La", 0.4142, 0.9417, 0.7538], ["O", 0.2848, 0.0066, 0.5602], ["O", 0.1198, 0.6035, 0.9904], ["O", 0.7648, 0.001, 0.7807], ["O", 0.8807, 0.2524, 0.8748], ["O", 0.3375, 0.2648, 0.6431], ["O", 0.4974, 0.5081, 0.5144], ["La", 0.5444, 0.7393, 0.844], ["Ta", 0.9463, 0.375, 0.7179], ["O", 0.2902, 0.8901, 0.8859], ["O", 0.6494, 0.2523, 0.7322], ["Ta", 0.2649, 0.401, 0.6267], ["Ta", 0.3865, 0.9669, 0.9192], ["O", 0.6819, 0.573, 0.8151], ["O", 0.1263, 0.4549, 0.8688], ["O", 0.9688, 0.7127, 0.9525], ["O", 0.8431, 0.0106, 0.8794], ["O", 0.0363, 0.3247, 0.8163], ["O", 0.753, 0.7653, 0.748], ["O", 0.9419, 0.4476, 0.5906], ["Ta", 0.707, 0.2157, 0.6791], ["Ta", 0.187, 0.3184, 0.8445], ["O", 0.9703, 0.4497, 0.5041], ["O", 0.7497, 0.8466, 0.6664], ["La", 0.0925, 0.0587, 0.5442], ["Ta", 0.8877, 0.2552, 0.8191], ["O", 0.7732, 0.3262, 0.5], ["La", 0.6167, 0.7276, 0.694], ["La", 0.8819, 0.895, 0.8242], ["O", 0.4863, 0.3117, 0.8028], ["O", 0.8242, 0.818, 0.5858], ["O", 0.4772, 0.1496, 0.5697], ["O", 0.8319, 0.3108, 0.6824], ["O", 0.9384, 0.6926, 0.7883], ["O", 0.9384, 0.0551, 0.5869], ["O", 0.0532, 0.9189, 0.9371], ["O", 0.3154, 0.7133, 0.6209], ["La", 0.0455, 0.515, 0.9342], ["O", 0.2792, 0.0466, 0.9513], ["O", 0.5327, 0.9385, 0.8978], ["O", 0.3154, 0.1836, 0.5049], ["Ta", 0.2348, 0.8619, 0.8303], ["O", 0.55, 0.9191, 0.6077], ["O", 0.6308, 0.3378, 0.6579], ["O", 0.1182, 0.3755, 0.6405], ["O", 0.5955, 0.6977, 0.9657], ["Ta", 0.8175, 0.1621, 0.581], ["O", 0.7755, 0.5186, 0.5471], ["O", 0.823, 0.4197, 0.8227], ["O", 0.3375, 0.2825, 0.7256], ["O", 0.2451, 0.0732, 0.7151], ["O", 0.9701, 0.0802, 0.699], ["Ta", 0.4089, 0.6253, 0.7561], ["O", 0.9709, 0.6626, 0.6155], ["O", 0.4469, 0.619, 0.8932], ["O", 0.0819, 0.8879, 0.8562], ["O", 0.9898, 0.9476, 0.5025], ["Ta", 0.8523, 0.6489, 0.7424], ["La", 0.2848, 0.2507, 0.9377], ["O", 0.5839, 0.7037, 0.5567], ["O", 0.4344, 0.6544, 0.6948], ["La", 0.9967, 0.5226, 0.8209], ["O", 0.4859, 0.9793, 0.506], ["Ta", 0.671, 0.1155, 0.768], ["Ta", 0.5201, 0.0037, 0.6509], ["O", 0.913, 0.3792, 0.9757], ["O", 0.1803, 0.5228, 0.5943], ["O", 0.7435, 0.5164, 0.9524], ["Ta", 0.0462, 0.5209, 0.6269], ["Ta", 0.3596, 0.3493, 0.7759], ["La", 0.8407, 0.9313, 0.7185], ["O", 0.2133, 0.9404, 0.7828], ["O", 0.5085, 0.7456, 0.7591], ["O", 0.4488, 0.4745, 0.7525], ["O", 0.0803, 0.6525, 0.4823], ["O", 0.2578, 0.2372, 0.8012], ["La", 0.9728, 0.7816, 0.5335], ["La", 0.2297, 0.8954, 0.6179], ["Ta", 0.7428, 0.5168, 0.8627], ["La", 0.6726, 0.4108, 0.7715], ["O", 0.6214, 0.1386, 0.4748], ["O", 0.4708, 0.1066, 0.7061], ["La", 0.7735, 0.7212, 0.9395], ["Ta", 0.3416, 0.1613, 0.6882], ["O", 0.3882, 0.858, 0.8175], ["Ta", 0.9776, 0.0441, 0.6437], ["La", 0.0091, 0.0874, 0.9067], ["O", 0.8627, 0.3089, 0.7599], ["La", 0.7669, 0.2715, 0.9317], ["O", 0.4029, 0.1164, 0.8979], ["O", 0.9276, 0.2389, 0.5493], ["O", 0.222, 0.4353, 0.9531], ["O", 0.8883, 0.5468, 0.881], ["O", 0.9285, 0.7202, 0.7021], ["Ta", 0.6269, 0.5684, 0.5403], ["O", 0.8266, 0.1365, 0.6399], ["La", 0.2878, 0.574, 0.8641], ["O", 0.3223, 0.3457, 0.8741], ["Ta", 0.6923, 0.9831, 0.8946], ["O", 0.7512, 0.6486, 0.6432], ["Ta", 0.394, 0.0796, 0.5333], ["O", 0.7864, 0.7894, 0.5061], ["O", 0.8995, 0.7827, 0.8837], ["O", 0.4169, 0.8746, 0.9633], ["O", 0.323, 0.4997, 0.6612], ["O", 0.148, 0.2158, 0.8833], ["La", 0.0859, 0.105, 0.7552], ["O", 0.138, 0.6069, 0.6676], ["O", 0.36, 0.4068, 0.5817], ["O", 0.6081, 0.1322, 0.6423], ["O", 0.5245, 0.9008, 0.6931], ["O", 0.6721, 0.6368, 0.8897], ["O", 0.0655, 0.2922, 0.7236], ["O", 0.2311, 0.8076, 0.6871], ["O", 0.4063, 0.6249, 0.8122], ["O", 0.7249, 0.2155, 0.808], ["Ta", 0.8553, 0.7617, 0.6353], ["La", 0.3497, 0.6008, 0.5609], ["Ta", 0.8694, 0.3877, 0.5372], ["O", 0.9578, 0.8949, 0.6518], ["O", 0.7128, 0.0769, 0.7115], ["O", 0.1194, 0.1126, 0.4749], ["O", 0.4873, 0.3109, 0.9461], ["O", 0.6509, 0.1527, 0.9774], ["La", 0.5116, 0.2453, 0.8704], ["O", 0.5399, 0.0593, 0.7841], ["O", 0.5908, 0.4906, 0.5878], ["O", 0.2607, 0.4434, 0.8036], ["La", 0.6625, 0.886, 0.5483], ["O", 0.2851, 0.7069, 0.5158], ["O", 0.7264, 0.0697, 0.5559], ["La", 0.5485, 0.5298, 0.9388], ["O", 0.3706, 0.0368, 0.6443], ["O", 0.1934, 0.7245, 0.8152], ["La", 0.7723, 0.4622, 0.6316], ["O", 0.6484, 0.6111, 0.4793], ["O", 0.9968, 0.9171, 0.7599], ["O", 0.7489, 0.3038, 0.5854], ["O", 0.6962, 0.8685, 0.8552], ["La", 0.5252, 0.3102, 0.5989], ["O", 0.0964, 0.8786, 0.5714], ["O", 0.6525, 0.4036, 0.8834], ["O", 0.1216, 0.0612, 0.6309], ["O", 0.2646, 0.6477, 0.7394], ["O", 0.9533, 0.5078, 0.7505], ["La", 0.1053, 0.7731, 0.7432], ["O", 0.9532, 0.1201, 0.8096]]}, "definitions": "The barrier for holes is the channel's valence edge less the insulator's, and that for electrons is the insulator's conduction edge less the channel's. By our own rule, the glass's valence edge passes over one filled level for every 20 anions, which in oxides usually puts it 0.2 to 0.7 eV under the highest, and with nitrogen can put it further. Its conduction edge passes over up to as many empty levels that are spread over fewer than ten atoms.", "run_times": ["r²SCAN and HSE06 on the channel's crystal in our DFT code (8 atoms): 64 s on 16 vCPUs (AMD EPYC).", "melt, quench and vibrations of the glass with PET-MAD, 6 runs (96 atoms): 707 to 2,110 s each on 4 vCPUs (AMD EPYC, Intel Xeon).", "r²SCAN relaxation of the glass in our DFT code, 6 runs (96 atoms): 249 to 568 s each on 16 vCPUs (AMD EPYC).", "levels of the glass in our DFT code, once with HSE06 and twice with dielectric-dependent PBE0, 6 runs (96 atoms): 239 to 573 s each on 16 vCPUs (AMD EPYC, Intel Xeon).", "melt and quench of the insulator on the channel with PET-MAD, 10 runs (244 atoms): 718 to 1,543 s each on 16 vCPUs (AMD EPYC, Intel Xeon).", "r²SCAN relaxation of the stack in our DFT code, 10 runs (244 atoms): 389 to 604 s each on 16 vCPUs (AMD EPYC, Intel Xeon)."]}